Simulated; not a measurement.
{"guest": "C", "face": "Ta(110)", "about": "C in place of Ta, from the face inwards. That bears on whether it gathers at the face of a growing film of Ta, or is buried in it.", "method": "Plane-wave PAW DFT in VASP 6.6.1, with its usual datasets at 450 eV. rev-vdW-DF2 made the structures, from the proposals of the learned potential PET-MAD. RPBE, BEEF-vdW and r²SCAN+rVV10 are single points on those, with all lengths scaled to each one's own lattice. The face is an ideal one, in a small cell with no other defect, and energies are electronic unless they say otherwise. The slab is Ta48, 11.6 Å thick with its lowest 16 atoms held, in a cell of 0.62 nm² by 25.2 Å. Its k-mesh is 3×3 for structures and 4×4 shifted for energies, which are extrapolated from a Gaussian smearing of 0.2 eV, and have a dipole correction. The slab's runs have no spin, and each state was tested for a magnet from one start in rev-vdW-DF2. Against rev-vdW-DF2's, lengths are +1.2% in RPBE, +0.7% in BEEF-vdW, +0.1% in r²SCAN+rVV10. The guest is counted from CH4 less 2 H2, in the gas, and the atom that it replaces from solid Ta.", "search": "One Ta atom was replaced in each of 3 of its planes. At each site, PET-MAD relaxed 32 starts up to 1.5 Å off the site, and DFT the lowest one or two that stayed within 2.4 Å of it and left the other atoms on theirs. Any structure in which whole planes of the film had slid was set aside, even if lower, since these values are for the unfaulted film. The guest may be lower between the atoms, on top of the face, or where a neighbour has filled the site, none of which is sought here, and nor is any barrier.", "known_errors": ["Our check against measurements, mostly quoted ones, had only lone atoms in pure metals, with no halogen and only two on a lattice site. It added the interstitials' zero-point energies. For the deepest H's energy against the enthalpy of solution in the bulk, in 14 cases (H), rev-vdW-DF2 was off by a mean 0.11 eV (24% of their mean size), and by 21% in the changes between them, which met our mark. The first figure is 42% in RPBE, 52% in BEEF-vdW and 23% in r²SCAN+rVV10. For the face's state against the deepest, beside the enthalpy of segregation, in 15 cases (C, S, Si and H), rev-vdW-DF2 was off by a mean 0.29 eV (23% of their mean size), and by 56% in the changes between them, which missed our mark. The first figure is 25% in RPBE, 25% in BEEF-vdW and 30% in r²SCAN+rVV10. Those on a lattice site were off by 0.70 eV (50%) and 0.75 eV (79%), against measurements that we had marked beforehand as weak.", "In random samples, the differences between a case's states and tops moved by a mean 0.01 eV (1% of their mean size) and at most 0.10 eV, in 174 cases, with two more k-points each way in rev-vdW-DF2. Lone atoms' formation energies then moved by a mean 0.01 eV (1% of their mean size) and at most 0.14 eV, in 171 cases. The Bader charges' grid wasn't tested.", "Our DFT code, a second code with its own datasets, differed on the energies between states and tops by a mean 0.02 eV (1% of their mean size) and at most 0.14 eV, in 122 cases, and in r²SCAN+rVV10 by a mean 0.02 eV (1% of their mean size) and at most 0.15 eV, in 122 cases. It didn't repeat the formation energies.", "On lattice sites, a larger slab moved those differences in rev-vdW-DF2 by a mean 0.11 eV (13% of their mean size) and at most 0.53 eV, in 18 cases, and the formation energies by a mean 0.09 eV (5% of their mean size) and at most 0.59 eV, in 20 cases.", "Between the atoms, a larger slab moved those differences in rev-vdW-DF2 by a mean 0.08 eV (4% of their mean size) and at most 0.37 eV, in 9 cases, and the formation energies by a mean 0.05 eV (4% of their mean size) and at most 0.20 eV, in 9 cases.", "With three times the starts, on the same potential, 1 of 119 states and 1 of 15 tops were new or over 0.05 eV lower."], "sites": [{"site_under_the_outermost_atoms_Å": 0.0, "the_guest_lies": "beside or over the vacancy, rather than in it", "formation_energy_eV": {"rev-vdW-DF2": 1.38, "RPBE": 1.64, "BEEF-vdW": 1.44, "r²SCAN+rVV10": 1.44, "range": "0.26 eV, 18% of their mean size", "signs": "agree"}, "energy_over_that_at_4.6_Å_eV": {"rev-vdW-DF2": -1.52, "RPBE": -1.54, "BEEF-vdW": -1.66, "r²SCAN+rVV10": -1.68, "range": "0.16 eV, 10% of their mean size", "signs": "agree"}, "in_rev-vdW-DF2": {"move_off_the_site_Å": 1.27, "height_over_the_clean_face's_outermost_atoms_Å": -0.78, "nearest_neighbours_Å": {"Ta": [2.12, 2.12, 2.21, 2.22, 2.24]}, "bader_charge_e": -1.6, "largest_move_of_a_film_atom_Å": 0.26, "it_and_its_neighbours_Å": "C 0.00 0.00 -0.78; Ta -1.99 -0.12 -0.06; Ta 0.55 -1.92 -0.06; Ta -0.69 1.70 -2.03; Ta 1.83 -0.08 -2.03; Ta -0.86 -1.22 -2.45"}}, {"site_under_the_outermost_atoms_Å": 2.2, "the_guest_lies": "beside or over the vacancy, rather than in it", "formation_energy_eV": {"rev-vdW-DF2": 2.8, "RPBE": 3.0, "BEEF-vdW": 2.94, "r²SCAN+rVV10": 2.89, "range": "0.20 eV, 7% of their mean size", "signs": "agree"}, "energy_over_that_at_4.6_Å_eV": {"rev-vdW-DF2": -0.1, "RPBE": -0.19, "BEEF-vdW": -0.16, "r²SCAN+rVV10": -0.23, "range": "0.13 eV, 76% of their mean size", "signs": "agree"}, "in_rev-vdW-DF2": {"move_off_the_site_Å": 1.51, "height_over_the_clean_face's_outermost_atoms_Å": -1.28, "nearest_neighbours_Å": {"Ta": [2.1, 2.1, 2.15, 2.15, 2.17]}, "bader_charge_e": -1.61, "largest_move_of_a_film_atom_Å": 0.43, "it_and_its_neighbours_Å": "C 0.00 0.00 -1.28; Ta -0.56 1.79 -0.33; Ta 1.87 0.07 -0.33; Ta -1.93 -0.05 -2.21; Ta 0.60 -1.84 -2.21; Ta -0.84 -1.19 0.33"}}, {"site_under_the_outermost_atoms_Å": 4.6, "the_guest_lies": "beside or over the vacancy, rather than in it", "formation_energy_eV": {"rev-vdW-DF2": 2.9, "RPBE": 3.18, "BEEF-vdW": 3.1, "r²SCAN+rVV10": 3.13, "range": "0.28 eV, 9% of their mean size", "signs": "agree"}, "in_rev-vdW-DF2": {"move_off_the_site_Å": 1.47, "height_over_the_clean_face's_outermost_atoms_Å": -4.62, "nearest_neighbours_Å": {"Ta": [2.15, 2.15, 2.16, 2.17, 2.19]}, "bader_charge_e": -1.61, "largest_move_of_a_film_atom_Å": 0.37, "it_and_its_neighbours_Å": "C 0.00 0.00 -4.62; Ta -1.34 -1.69 -4.60; Ta 1.15 1.82 -4.60; Ta -0.11 0.08 -6.77; Ta -0.11 0.08 -2.46; Ta -1.79 1.27 -4.61"}}], "doubts": ["Some of these results are doubtful; see the notes after them."], "notes_on_the_results": {"doubts": ["The state at 2.2 Å isn't the lowest that was found. A structure with one of the film's atoms moved by over 1.5 Å lies 1.65 eV lower, in rev-vdW-DF2 on the structures' mesh, and such structures weren't sought for themselves."]}, "run_times": ["rev-vdW-DF2 single points on a crystal at several volumes in VASP (1 atoms): 398 s on 16 vCPUs (AMD EPYC).", "RPBE single points on a crystal at several volumes in VASP (1 atoms): 25 s on 16 vCPUs (AMD EPYC).", "BEEF-vdW single points on a crystal at several volumes in VASP (1 atoms): 386 s on 16 vCPUs (AMD EPYC).", "r²SCAN+rVV10 single points on a crystal at several volumes in VASP (1 atoms): 97 s on 16 vCPUs (AMD EPYC).", "a search with the learned potential PET-MAD, 4 runs (48 atoms): 24 to 54 s each on 16 vCPUs (AMD EPYC, Intel Xeon).", "rev-vdW-DF2 relaxation of a slab in VASP, with the learned potential PET-MAD choosing the steps, 8 runs (48 atoms): 631 to 1,315 s each on 16 vCPUs (AMD EPYC, Intel Xeon).", "rev-vdW-DF2 single point on a slab in VASP, with Bader's charges by critic2, 5 runs (48 atoms): 339 to 612 s each on 16 vCPUs (AMD EPYC, Intel Xeon).", "RPBE, BEEF-vdW and r²SCAN+rVV10 single points on a slab in VASP, 4 runs (48 atoms): 2,018 to 2,641 s each on 16 vCPUs (AMD EPYC, Intel Xeon).", "rev-vdW-DF2 test for spin in VASP, 4 runs (48 atoms): 814 to 1,797 s each on 16 vCPUs (AMD EPYC, Intel Xeon).", "rev-vdW-DF2 relaxation of a molecule, and its single points in four functionals, in VASP, 2 runs (2 to 5 atoms): 132 to 153 s each on 16 vCPUs (AMD EPYC)."]}